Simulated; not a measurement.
{"material": "amorphous Sb₂₃Ge₇Se₄₆Te₂₄", "family": "selector and phase-change alloys", "design": {"base": "Se", "second": "Te", "second_percent": 24, "third": "Ge", "third_percent": 7, "fourth": "Sb", "fourth_percent": 23}, "nominal_atomic_percent": {"Ge": 7.0, "Sb": 23.0, "Se": 46.0, "Te": 24.0}, "method": "One cell of this glass, which learned potentials quenched from the melt and DFT then relaxed. One cell's values scatter about the glass's. The melts were cooled under a load, which was chosen to bring six trial glasses near their measured densities. So fast a quench leaves more disorder than a real glass has, and the composition may really crystallise or unmix. VASP then calculated the cells in r²SCAN+rVV10 at one k-point, without spin. A cell counts as relaxed if no force is over 0.15 eV/Å. A learned potential proposes how the ions follow a strain or a field, and directions in which it slides are pinned. That can leave one cell's modulus a fifth too high. The moduli are Voigt's averages, an upper bound. Neighbours are counted within 0.4 Å of the sum of their covalent radii but not across four-membered rings, and their means are over the atoms. The mean bond length averages each kind of bond's median. The formation energy is from the elements' crystals and molecules, whose runs had their own cutoff and k-meshes, with no correction. The electrons' responses are plain r²SCAN's. The spectrum is of independent electrons on a finer mesh, with the empty bands raised by HSE06's shift. Tauc's line is fitted where α is 100,000 to 400,000 per cm. The index is at 1550 nm, from that spectrum alone. The index leaves out the defects' absorption, below the Tauc gap or under 0.25 eV in r²SCAN. A nearly gapless cell's index can be a fifth from the others'.", "check_against_measurements": {"summary": "Against measurements on chalcogenide films and glasses, this method's mean error, and its root-mean-square error in a change, were: density 3% low and 4% (32 cases, and 1 with no value); Young's modulus 14% low and 20% (32 cases); index 7% high and 11% (18 cases); dielectric constant κ 4% high and 24% (8 cases, and 2 with no value); Tauc gap 22% low and 29% (27 cases). Over amorphous materials of all sorts, they were 1% high and 2% for 50 bond lengths, and 1% high and 13% for 53 coordination numbers. Between like materials the Tauc gap did no better than predicting no change. There were too few cases to judge dielectric constant κ. No formation energy or thermal conductivity was compared.", "properties": {"density": {"bar": "met", "least_change_taken_as_resolved": "10%"}, "Young's modulus": {"bar": "missed, with an error in a change of 20%, against a bar of 13% and 44% for predicting no change", "least_change_taken_as_resolved": "22%"}, "refractive index": {"bar": "missed, with an error in a change of 11%, against a bar of 3.5% and 22% for predicting no change", "least_change_taken_as_resolved": "13%"}, "mean bond length": {"bar": "missed, with an error in a change of 2.7% among films, against a bar of 2% and 22% for predicting no change", "least_change_taken_as_resolved": "4%"}, "mean coordination number": {"bar": "missed, with an error in a change of 13% (15% among films), against a bar of 10% and 69% for predicting no change", "least_change_taken_as_resolved": "17%"}}, "failed": {"Tauc gap, between like materials": "an error in a change of 29%, against a bar of 9% and 24% for predicting no change"}}, "atoms_in_the_cell": {"Ge": 7, "Sb": 22, "Se": 44, "Te": 23}, "density_g_per_cm3": 5.283, "youngs_modulus_gpa": 19.856, "mean_coordination": 2.521, "mean_bond_length_angstrom": 2.631, "formation_energy_ev_per_atom": -0.118, "refractive_index": 3.59, "tauc_gap_ev": 1.056, "bulk_modulus_gpa": 15.472, "shear_modulus_gpa": 7.719, "hse06_gap_between_levels_at_gamma_ev": 1.04, "failures": ["It gave no response to a field. Its Born charges missed their sum rule by over 0.1 e an atom, as a stalled run's can, and it is left out."], "structure_from_the_learned_potential": {"cubic_cell_side_angstrom": 14.428, "positions_angstrom": {"Ge": [[7.087, 7.231, 9.49], [9.558, 5.552, 11.836], [7.87, 12.936, 1.22], [3.313, 13.651, 5.012], [0.506, 8.903, 0.667], [9.902, 13.732, 8.953], [13.952, 9.383, 9.174]], "Sb": [[1.172, 3.8, 4.506], [5.354, 0.167, 13.411], [10.824, 11.752, 2.45], [5.634, 0.572, 9.327], [9.05, 4.886, 7.4], [7.542, 3.878, 0.083], [1.694, 3.034, 8.296], [0.049, 12.362, 4.088], [12.033, 10.805, 6.488], [8.944, 5.61, 3.221], [9.007, 12.963, 12.099], [1.107, 13.845, 11.454], [12.575, 7.977, 3.257], [13.412, 3.346, 0.091], [6.235, 7.793, 6.023], [3.022, 3.216, 11.947], [10.89, 8.316, 10.077], [6.272, 2.189, 5.709], [2.732, 5.408, 0.72], [13.154, 4.635, 7.085], [3.558, 11.404, 13.448], [6.115, 11.519, 4.173]], "Se": [[13.303, 5.799, 13.642], [13.089, 9.097, 11.369], [4.427, 4.982, 13.196], [11.284, 5.94, 1.743], [7.443, 5.246, 10.758], [1.344, 11.165, 0.768], [7.19, 4.893, 5.557], [5.344, 14.005, 6.173], [0.328, 6.052, 5.566], [1.548, 3.079, 0.589], [1.631, 8.294, 8.88], [8.818, 7.524, 7.858], [5.126, 6.92, 8.238], [6.416, 10.382, 6.837], [2.611, 14.383, 13.487], [0.986, 7.574, 2.515], [11.295, 5.7, 10.235], [6.017, 2.857, 8.209], [12.107, 0.186, 8.645], [7.454, 6.269, 1.131], [5.572, 12.676, 1.571], [12.179, 13.111, 4.99], [3.508, 11.368, 4.289], [5.59, 2.078, 11.537], [8.215, 0.413, 14.206], [3.155, 3.39, 6.197], [8.792, 13.58, 6.863], [7.026, 9.247, 10.759], [8.927, 13.334, 3.301], [9.158, 11.141, 0.361], [3.156, 4.602, 9.759], [13.738, 2.437, 5.819], [14.063, 9.888, 5.089], [9.812, 11.579, 9.827], [12.576, 9.257, 0.955], [13.739, 11.618, 8.462], [6.514, 9.149, 2.991], [10.981, 5.321, 5.697], [8.692, 0.651, 10.488], [1.21, 13.557, 6.121], [12.422, 8.128, 7.827], [11.631, 14.058, 12.581], [3.924, 8.729, 13.511], [9.852, 3.679, 13.216]], "Te": [[2.487, 9.972, 7.144], [8.672, 2.901, 2.483], [9.112, 1.535, 5.975], [9.867, 7.809, 13.148], [4.933, 1.844, 2.223], [7.127, 8.277, 13.102], [2.148, 11.292, 10.95], [1.542, 8.094, 12.781], [11.075, 0.398, 0.553], [4.406, 4.497, 2.892], [13.71, 12.323, 13.643], [4.538, 11.034, 8.59], [0.397, 5.145, 11.631], [11.496, 2.617, 9.156], [13.894, 0.008, 1.033], [2.684, 0.439, 9.07], [4.068, 8.368, 2.545], [5.941, 12.419, 11.727], [12.547, 3.93, 2.748], [3.585, 7.327, 5.051], [13.691, 2.644, 11.021], [10.102, 9.44, 4.003], [2.55, 0.756, 3.047]]}}, "structure_relaxed_by_dft": {"cubic_cell_side_angstrom": 14.448, "positions_angstrom": {"Ge": [[7.032, 7.22, 9.339], [9.49, 5.542, 11.812], [7.792, 12.964, 1.226], [3.249, 13.674, 4.912], [0.412, 8.805, 0.91], [9.881, 13.742, 9.042], [13.905, 9.406, 9.16]], "Sb": [[1.256, 3.75, 4.574], [5.272, 0.228, 13.531], [10.784, 11.768, 2.487], [5.953, 0.561, 9.489], [9.141, 4.911, 7.358], [7.585, 3.731, 0.119], [1.844, 3.111, 8.378], [14.353, 12.38, 4.082], [11.922, 10.81, 6.481], [8.959, 5.569, 3.169], [9.147, 13.007, 12.254], [1.183, 14.066, 11.125], [12.524, 7.881, 3.39], [13.697, 3.371, 0.083], [6.236, 7.779, 5.874], [3.177, 3.369, 12.075], [10.832, 8.325, 10.016], [6.337, 2.119, 5.743], [2.992, 5.614, 0.954], [13.177, 4.69, 7.13], [3.452, 11.592, 13.263], [6.09, 11.595, 4.17]], "Se": [[13.34, 5.806, 13.546], [12.989, 9.065, 11.329], [4.609, 5.139, 13.36], [11.38, 5.799, 1.773], [7.37, 5.28, 10.699], [1.406, 11.017, 1.184], [7.28, 4.825, 5.554], [5.243, 13.991, 6.156], [0.501, 5.995, 5.708], [1.798, 3.278, 0.584], [1.559, 8.343, 8.874], [8.805, 7.53, 7.741], [5.085, 6.871, 8.043], [6.395, 10.321, 6.812], [2.514, 0.257, 13.235], [0.723, 7.239, 2.61], [11.208, 5.695, 10.194], [6.188, 2.81, 8.26], [12.068, 0.18, 8.608], [7.457, 6.154, 1.09], [5.506, 12.609, 1.565], [12.064, 13.125, 5.007], [3.468, 11.354, 4.349], [5.731, 2.119, 11.667], [8.097, 0.443, 14.238], [3.269, 3.267, 6.238], [8.668, 13.559, 7.008], [7.014, 9.243, 10.621], [8.863, 13.393, 3.292], [9.104, 11.189, 0.359], [3.314, 4.727, 9.845], [13.833, 2.451, 5.975], [13.948, 9.874, 5.085], [9.82, 11.614, 9.971], [12.501, 9.206, 1.108], [13.662, 11.642, 8.421], [6.566, 9.23, 2.863], [11.071, 5.335, 5.627], [8.721, 0.73, 10.566], [1.116, 13.69, 6.003], [12.372, 8.13, 7.799], [11.646, 13.997, 12.647], [3.913, 8.989, 13.298], [9.843, 3.648, 13.147]], "Te": [[2.446, 9.967, 7.073], [8.743, 2.818, 2.545], [9.163, 1.421, 6.03], [9.842, 7.806, 13.103], [5.094, 1.875, 2.25], [7.132, 8.338, 12.971], [2.068, 11.387, 10.803], [1.543, 8.027, 13.063], [11.087, 0.43, 0.546], [4.451, 4.509, 3.216], [14.078, 12.3, 14.195], [4.512, 10.995, 8.546], [0.293, 5.057, 11.497], [11.424, 2.619, 8.998], [13.767, 0.07, 1.429], [2.855, 0.502, 8.989], [4.225, 8.497, 2.226], [5.877, 12.425, 11.883], [12.701, 3.82, 2.743], [3.63, 7.304, 4.719], [13.493, 2.636, 11.024], [9.984, 9.524, 4.043], [2.651, 0.741, 2.862]]}}, "run_times": ["melt and quench on a learned NEP in LAMMPS, and an anneal on PET-MAD-S 1.6, 6 runs (96 to 104 atoms): 781 to 891 s each on 4 vCPUs (AMD EPYC).", "r²SCAN+rVV10 relaxation in VASP, 6 runs (96 to 104 atoms): 628 to 3,211 s each on 16 vCPUs (AMD EPYC, Intel Xeon).", "r²SCAN response to a field in VASP, 2 runs (96 atoms): 2,443 to 3,496 s each on 16 vCPUs (AMD EPYC, Intel Xeon).", "r²SCAN+rVV10 force constants in VASP (96 atoms): 533 s on 16 vCPUs (Intel Xeon).", "r²SCAN+rVV10 elastic constants in VASP, 6 runs (96 to 104 atoms): 723 to 2,102 s each on 16 vCPUs (AMD EPYC, Intel Xeon).", "HSE06 levels in VASP, 4 runs (96 to 104 atoms): 171 to 218 s each on 16 vCPUs (AMD EPYC, Intel Xeon).", "r²SCAN optical spectrum in VASP, 4 runs (96 to 104 atoms): 343 to 856 s each on 16 vCPUs (AMD EPYC, Intel Xeon).", "r²SCAN response to a field in VASP, with no result, 2 runs: 134 to 146 s each on 16 vCPUs (AMD EPYC)."]}